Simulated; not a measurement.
{"formula": "Na2WO4", "space_group": "Fd-3m", "property": "relaxed structure and ground state", "method": {"name": "vdW-DF3-opt2", "program": "VASP 6.6.1", "in_general": "The crystal is relaxed with density functional theory in VASP, a plane-wave PAW code, using vdW-DF3-opt2, a nonlocal van der Waals functional, with spin. DFT starts from a learned potential's guess (PET-MAD or PET-OMat) where that lies near the starting structure, and from the starting structure too where the guess goes far. A few collinear magnetic orders are tried wherever a moment survives, and the relaxation keeps the starting symmetry unless such an order lowers it. All this is at 0 K, for perfectly ordered crystals, without zero-point energy, spin–orbit coupling or a Hubbard U. VASP gives the energies, forces and stresses, and our own optimiser moves the atoms and the cell, with the stress corrected for the finite cutoff."}, "structure": {"origin_choice": 2, "cell": {"a": 9.108}, "sites": [["Na", "16c", 0, 0, 0], ["W", "8b", 0.375, 0.375, 0.375], ["O", "32e", 0.2612, 0.2612, 0.2612]], "relaxed_in": "vdW-DF3-opt2", "starting_structure": "a measured one from the Crystallography Open Database", "before_relaxation": {"space_group": "Fd-3m", "origin_choice": 2, "cell": {"a": 9.13}, "sites": [["Na", "16c", 0, 0, 0], ["W", "8b", 0.375, 0.375, 0.375], ["O", "32e", 0.2622, 0.2622, 0.2622]]}}, "values": {"volume_Å3_per_atom": 13.49, "density_g_per_cm3": 5.17, "formation_energy_eV_per_atom": -2.304, "band_gap_eV": 5.03, "least_direct_gap_eV": 5.03, "magnetic_order": "none"}, "measured": ["Measured at 298 K: a = 9.130 Å (Fortes, Acta Crystallographica E, 2015; COD 2240656). The relaxed volume is 0.7% smaller. In the measured cell, the relaxed fractional coordinates put every atom within 0.02 Å of its measured place."], "notes_on_the_results": {"notes": ["Relaxed Na₂WO₄: space group Fd-3m, 14 atoms in the primitive cell, 13.49 Å³ per atom, 5.17 g/cm³", "Neighbours: Na has 6 O at 2.38 Å [NaO₆ octahedron, angles 85 to 95°]. W has 4 O at 1.80 Å [WO₄ tetrahedron]. O has 1 W at 1.80 Å and 3 Na at 2.38 Å. The shortest Na–Na distance is 3.22 Å, Na–W 3.78 Å and W–W 3.94 Å.", "Formation energy: −2.304 eV per atom, from bcc Na (space group Im-3m), bcc W (space group Im-3m) and O₂ molecules.", "Magnetism: no moments survive from a start with parallel spins.", "Band gap (vdW-DF3-opt2): 5.03 eV, direct, at Γ."]}, "run_times": {"this_calculation": ["VASP, vdW-DF3-opt2 single point, 2 runs (14 atoms): 33 s (3×3×3 k-mesh, spin-polarised, light settings) and 66 s (5×5×5 k-mesh) on 16 vCPUs (Intel Xeon).", "The learned potential PET-OMat, finite-difference Hessian to precondition DFT's relaxation (14 atoms): 8 s on 4 vCPUs (AMD EPYC).", "VASP, vdW-DF3-opt2 relaxation (14 atoms, 3×3×3 k-mesh, 3 steps): 98 s on 16 vCPUs (Intel Xeon).", "VASP, vdW-DF3-opt2 single point with band energies (14 atoms, 4×4×4 k-mesh, bands at 34 k-points): 3.2 min on 16 vCPUs (AMD EPYC).", "Together these used 1.8 vCPU-hours."]}}